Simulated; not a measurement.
{"formula": "Y2ZnSe4", "space_group": "Fd-3m", "property": "point defect", "of": {"defect": "interstitial Se"}, "method": {"name": "HSE06 supercell at one k-point, with the atoms held where r²SCAN+rVV10 left them after a search in PBEsol, and corrected for its size", "program": "VASP 6.6.1, with our DFT code for the band gap and the permittivities, and pydefect 0.10.1 for the correction"}, "notes": ["Charges from +2 to −2 were calculated, in a supercell of 56 atoms whose images lie 11.4 Å apart. There, at one mean-value k-point, away from Γ, VASP relaxed 16 defect structures with PBEsol, and then, with r²SCAN+rVV10, the best at each charge that the defect held. A relaxation stops, often at its first step in the second functional, once it is predicted to gain under 4 meV more in the first or 8 meV in the second, and that gain is counted. One that runs out of steps may have up to 50 meV left. The size correction (after Kumagai and Oba) uses a static permittivity of 14.6.", "The remaining notes are on the crystal's structure and ground state.", "A real form can lie above another if it is made at high pressure or temperature. DFT can also misrank two forms, as r²SCAN puts rutile above anatase, and hcp Co above bcc."], "caution": "Some of these results are doubtful; see the notes after them.", "structure": {"origin_choice": 2, "cell": {"a": 11.412}, "sites": [["Y", "16c", 0, 0, 0], ["Zn", "8b", 0.375, 0.375, 0.375], ["Se", "32e", 0.2492, 0.2492, 0.2492]], "relaxed_in": "r²SCAN+rVV10", "starting_structure": "a calculated one from the Materials Project"}, "values": {"host_band_gap_eV": 1.06, "stable_charges": [2, 0], "further_charges_may_be_stable": true, "transition_levels": [{"charges": "+2/0", "above_valence_band_eV": 0.33, "below_conduction_band_eV": 0.73}]}, "ground_state": {"method": "r²SCAN+rVV10", "program": "our DFT code", "energy_above_hull_meV_per_atom": 47, "magnetic_order": "none"}, "notes_on_the_results": {"notes": ["VASP then ran HSE06 on three of the defect's structures and on the perfect cell, with the atoms held. Those are the states that were stable in r²SCAN or might become so, and the hybrid hasn't tested any other charge. The valence-band top is the perfect cell's highest level, moved by r²SCAN's step from its k-point to the true top, and the gap of 1.1 eV is HSE06's by our DFT code.", "As the Fermi level rises through the gap, the defect's charge goes from +2 to 0. (+2/0) lies 0.33 eV above the valence-band top and 0.73 eV below the conduction-band bottom. It takes more than one electron at once, but there the charge +1 lies 0.02 eV higher, so near that a negative U isn't shown. No negative state was found to be stable in the gap.", "Counting from the valence-band top, the study from r²SCAN+rVV10's energies, in the same gap, has (+2/+1) at 0.21 eV; (+1/0) at 0.36 eV.", "At a charge of 0, it has 2 Se at 2.42 to 2.87 Å, 2 Y at 2.74 to 2.91 Å and 1 Zn at 2.90 Å, and one Se atom has moved 1.1 Å away from it. At a charge of +2, it has 3 Se at 2.43 to 2.74 Å, and one Zn atom has moved 2.3 Å away from it.", "Only its likeliest places were calculated, so a lower one may have been missed. At a charge of +2 it has pushed one Zn so far that it may have taken that atom's site, and left that atom as the interstitial. The two may then cost less apart. Only the nearest neighbours are listed, so longer bonds may be left out.", "The remaining notes are on the crystal's structure and ground state.", "Another structure of this formula, one built by analogy with a form of Y₂ZnS₄, in space group Pnma, lies 24 meV per atom below the crystal.", "At its size, the gap in r²SCAN+rVV10 is typically 20 to 40% too narrow, by our tests, and can be under half the real one."], "on_the_method": {"known_error": "This sort of defect wasn't checked systematically, but donors' levels deeper than 0.1 eV were 0.3 eV from measured ones on average, and anion vacancies' 0.5 eV."}}, "run_times": {"this_property": ["Our DFT code, r²SCAN single point, 2 runs (14 atoms): 7 s (3×3×3 k-mesh) and 12 s (5×5×5 k-mesh) on 4 vCPUs (AMD EPYC).", "Our DFT code, r²SCAN single point with band energies, 2 runs (14 atoms, 4×4×4 k-mesh): 11 s (bands at 2 k-points) and 21 s (bands at 32 k-points) on 4 vCPUs (AMD EPYC).", "Our DFT code, HSE06 single point (14 atoms, 4×4×4 k-mesh): 40 s on 16 vCPUs (Intel Xeon).", "Our DFT code, r²SCAN single point with band energies (14 atoms, 4×4×4 k-mesh, bands at 4 k-points): 13 s on 4 vCPUs (Intel Xeon).", "Our DFT code, r²SCAN DFPT Γ-point phonons, permittivity and Born charges with their ground state (14 atoms, 5×5×5 k-mesh, 7×7×7 k-mesh for the density and further k-points of its own for the field's response): 74 s on 16 vCPUs (AMD EPYC).", "pydefect, finite-size charge corrections, 16 runs: 2 to 3 s each on 4 vCPUs (Intel Xeon), summing to 33 s.", "Its runs, timed or not, include those on the perfect crystal, and the semilocal search for the defect's structures."]}}